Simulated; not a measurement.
{"formula": "Ni4PdPt", "space_group": "Pmmm", "property": "plasma frequency and Fermi velocity", "method": {"name": "r²SCAN", "program": "The DFT code and BoltzTraP2 26.3.1", "known_error": "In our tests on 28 metals, its plasma frequencies missed the measured ones by 13% in the median and were mostly too high, most of all in the magnets Fe and FeSn, at 1.7 and 2.6 times the measured."}, "notes": ["BoltzTraP2 interpolated the bands from 1170 irreducible k-points. The sums over the Fermi surface are at 300 K, without spin–orbit coupling. The plasma frequency is Drude's, unscreened. All electrons are taken to have one mean free path λ, which isn't calculated. Correlations that make electrons heavier are left out.", "These are the figures of the magnetic order that is given, and can change much with that order.", "The remaining notes are on the crystal's structure and ground state.", "r²SCAN can give a metal moments that are too large, or that the real one lacks, and can choose the wrong order."], "structure": {"cell": {"a": 2.645, "b": 3.558, "c": 7.806}, "sites": [["Ni", "2q", 0, 0, 0.3279], ["Ni", "2t", 0.5, 0.5, 0.1727], ["Pd", "1a", 0, 0, 0], ["Pt", "1h", 0.5, 0.5, 0.5]], "relaxed_in": "r²SCAN", "starting_structure": "a calculated one from the Alexandria database"}, "values": {"plasma_frequency_eV": 6.13, "rms_fermi_velocity_1e5_m_per_s": 3.97, "resistivity_times_mean_free_path_1e-16_ohm_m2": 6.8, "lowest_plasma_frequency_eV": 5.65, "highest_plasma_frequency_eV": 6.62, "resistivity_times_mean_free_path_along_best_axis_1e-16_ohm_m2": 5.78, "resistivity_times_mean_free_path_along_worst_axis_1e-16_ohm_m2": 7.83, "spin_polarisation_of_current_percent": 35}, "ground_state": {"method": "r²SCAN", "program": "dft", "energy_above_hull_meV_per_atom": 44, "magnetic_order": "ferromagnetic"}, "notes_on_the_results": {"notes": ["The plasma frequency is 6.62 eV along a, 6.07 along c and 5.65 along b, with a root mean square of 6.13.", "The resistivity times λ is 5.78 × 10⁻¹⁶ Ω m² along a, 7.12 along c and 7.83 along b, with a harmonic mean of 6.80.", "The mean plasma frequency is 5.04 eV for the majority spin and 3.49 eV for the minority spin, which add in squares. In these sums the two spins have 0.14 and 0.98 states per eV and atom, with root-mean-square velocities of 9.21 and 2.41 × 10⁵ m/s. With one relaxation time, the current's spin polarisation is 35%, in favour of the majority spin."]}, "run_times": {"this_property": ["r²SCAN single point with band energies, 7 runs (6 atoms, 1,232 k-points, spin-polarised): from 18 s (bands at 390 k-points) to 29 s (bands at 320 k-points) on 16 vCPUs (AMD EPYC), summing to 2.5 min.", "BoltzTraP2, band interpolation and Boltzmann transport, 3 runs (6 atoms): from 33 s (23 bands, 1,170 irreducible k-points) to 72 s (23 bands, 441 irreducible k-points) on 4 vCPUs (AMD EPYC), summing to 2.6 min.", "Together these used 50 vCPU-minutes."]}}